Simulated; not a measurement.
{"formula": "MoCo3", "space_group": "P6_3/mmc", "property": "magnetic ground state among collinear orders", "method": {"name": "r²SCAN", "program": "dft", "known_error": "On metals of V to Ni other than oxides and halides in our tests, it told rightly whether a magnet has a net moment or is an antiferromagnet in 82 of 96, made strong magnets' net moments 14% too large on average, and gave moments to 13 of 22 that have no magnetic order."}, "notes": ["The moments are spins alone, and a site's is that within a sphere whose radius is about 0.4 of its atom's shortest bond.", "r²SCAN puts the magnetic metals Cr, Fe and Co too low in energy beside many of their compounds, so one that has been made can seem unstable, most of all where that element is among its competing phases.", "r²SCAN can give a metal moments that are too large, or that the real one lacks, and can choose the wrong order."], "caution": "Some of these results are doubtful; see the notes after them.", "structure": {"cell": {"a": 5.076, "c": 4.132}, "sites": [["Mo", "2c", "1/3", "2/3", 0.25], ["Co", "6h", 0.8374, 0.6748, 0.25]], "relaxed_in": "r²SCAN", "starting_structure": "a measured one from the Crystallography Open Database"}, "values": {"magnetic_order": "antiferromagnetic", "kind_of_order_is_decided_in_this_method": true, "net_moment_μB_per_formula_unit": 0.0, "site_moments_μB": {"Mo": [0.06, -0.06], "Co": [1.26, -1.26]}, "list_of_orders": [{"order": "the ground state's order (spins opposed in none of the Co–Co pairs at 2.47 Å, 2/3 at 2.58 Å and none at 3.52 Å)", "energy_meV_per_magnetic_atom": -34}, {"order": "spins opposed in 2/3 of the Co–Co pairs at 2.47 Å, none at 2.58 Å and all at 3.52 Å (1.0 μB on Co)", "energy_meV_per_magnetic_atom": -0.1}, {"order": "parallel spins (0.8 μB on Co)", "energy_meV_per_magnetic_atom": 0}, {"order": "spins opposed in 1/3 of the Co–Co pairs at 2.47 Å, 1/3 at 2.58 Å and 1/3 at 3.52 Å (0.5 to 1.0 μB on Co)", "energy_meV_per_magnetic_atom": 3.3}]}, "ground_state": {"method": "r²SCAN", "program": "dft", "energy_above_hull_meV_per_atom": 102}, "notes_on_the_results": {"notes": ["By their coarse meshes of k-points, the list's energies can be several meV off.", "Spins are parallel out to 2.51 Å, and opposed in 2/3 of the Co–Co pairs at 2.60 Å and in none at 3.53 Å.", "This is the lowest state found from 14 collinear starts. The list's distances and energies, per Co, are from rougher runs with fewer k-points, on the structure relaxed from parallel spins. With the two compared states relaxed and with the full k-points, this state lies 39 meV per Co below parallel spins. The list leaves out further states, from +5.4 up.", "By our own fit to the orders' energies, the couplings compete. So a non-collinear order, which this search leaves out, may be lower.", "In its magnetic order, a distortion strains the crystal by up to 0.9% and shifts atoms by up to 0.01 Å, which is averaged out in the structure that is given."]}}